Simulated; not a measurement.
{"formula": "TiPtP", "space_group": "Pnma", "property": "Bader charges", "method": {"name": "r²SCAN, with Bader's analysis of the density", "program": "our DFT code", "known_error": "In our tests on over 100 crystals, our DFT code's and VASP's mean charges of an element differed by 0.01 e in the median, and by about 0.3 e at most, in perchlorates, where our DFT code's match a calculation with all the electrons."}, "notes": ["A Bader charge is not an oxidation state: in a salt it's usually smaller, and in an alloy it also counts how the atoms share the space.", "Our own script averages the atoms' charges, and gives any maximum of the density on a bond between two like atoms of a non-metal or metalloid to those atoms.", "Electrons between the atoms, as in an electride, count as an atom's unless the density has a maximum there.", "The values leave out spin–orbit coupling.", "The remaining notes are on the crystal's structure and ground state.", "r²SCAN can give a metal moments that are too large, or that the real one lacks, and can choose the wrong order."], "caution": "The crystal's structure or ground state is in some doubt; see the notes after the results.", "values": {"mean_charges_e": {"Ti": 1.45, "Pt": -0.77, "P": -0.68}, "mean_basin_volumes_Å3": {"Ti": 10.0, "Pt": 18.4, "P": 15.2}}, "structure": {"cell": {"a": 6.299, "b": 3.841, "c": 7.204}, "sites": [["Ti", "4c", 0.0323, 0.25, 0.1698], ["Pt", "4c", 0.1481, 0.25, 0.5676], ["P", "4c", 0.244, 0.25, 0.8813]], "relaxed_in": "r²SCAN", "starting_structure": "a calculated one from the Alexandria database"}, "ground_state": {"method": "r²SCAN", "program": "our DFT code", "energy_above_hull_meV_per_atom": 96, "magnetic_order": "antiferromagnetic", "kind_of_order_is_decided_in_this_method": false}, "notes_on_the_results": {"notes": ["The remaining notes are on the crystal's structure and ground state.", "The magnetic order is undecided, since the lowest states are too close to rank with confidence.", "In its magnetic order, a distortion shifts atoms by up to 0.01 Å, which is averaged out in the structure that is given."]}, "run_times": {"this_property": ["Our DFT code, r²SCAN single point with Bader charges (24 atoms, 264 k-points, spin-polarised): 1.7 min on 16 vCPUs (Intel Xeon)."]}}